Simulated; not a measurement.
{"formula": "Sr2CaTi3O9", "space_group": "Pm", "property": "point defect", "of": {"defect": "Ti vacancy", "site": ["Ti", "2c", 0.5023, 0.2499, 0.0145]}, "method": {"name": "r²SCAN supercell at one k-point, searched from several starting structures in PBEsol, corrected for its size, and set against HSE06's band edges", "program": "VASP 6.6.1, with our DFT code for the band edges and the permittivity, and pydefect 0.10.1 for the correction"}, "notes": ["Only the nearest neighbours are listed, so longer bonds may be left out. In such a compound of Ti, HSE06's gap may be too wide as well as too narrow, and the levels' depths err with it. The edges' error also passes into the formation energies of charged states, and of those with a shallow or localised carrier.", "The remaining notes are on the crystal's structure and ground state.", "The gap in r²SCAN is typically 20 to 30% too narrow, by our tests."], "caution": "Some of these results are doubtful; see the notes after them.", "values": {"host_band_gap_eV": 3.71, "stable_charges": [2, 0, -4], "further_charges_may_be_stable": true, "transition_levels": [{"charges": "+2/0", "above_valence_band_eV": 1.07, "below_conduction_band_eV": 2.64}, {"charges": "0/-4", "above_valence_band_eV": 1.36, "below_conduction_band_eV": 2.34}], "formation_energy_with_fermi_level_at_valence_band_top_eV": {"+2": 3.26, "+1": 4.37, "0": 5.39, "-1": 6.96, "-2": 8.58, "-4": 10.84}, "formation_energy_with_fermi_level_in_mid_gap_eV": 3.42, "growth_for_these_energies": {"favours_the_defect": "most", "chemical_potentials_from_elements_at_0_K_eV": {"Ti": -8.57}, "in_equilibrium_with": ["the phases into which the crystal would decompose, in its place", "O₂ gas at 1000 K and 1 bar", "solid CaTiO₃ from the Materials Project", "solid Ca₂TiO₄ (structure by analogy)"]}, "opposite_growth": {"chemical_potentials_from_elements_at_0_K_eV": {"Ti": -0.45}, "in_equilibrium_with": ["the phases into which the crystal would decompose, in its place", "solid CaTiO₃ from the Materials Project", "solid Ca₂TiO₄ (structure by analogy)", "solid TiO from the Materials Project"], "adds_to_formation_energy_eV": 8.12}}, "structure": {"cell": {"a": 5.505, "b": 23.207, "c": 5.51, "beta": 90.13}, "sites": [["Sr", "1a", 0, 0, 0], ["Sr", "1a", 0.5006, 0, 0.5041], ["Sr", "2c", 0.0015, 0.334, 1.0004], ["Sr", "2c", 0.0055, 0.1672, 0.0162], ["Sr", "2c", 0.5019, 0.3328, 0.5019], ["Ca", "1b", 0.0068, 0.5, 0.0478], ["Ca", "1b", 0.4974, 0.5, 0.5475], ["Ca", "2c", 0.4984, 0.1668, 0.5335], ["Ti", "2c", 0.5025, 0.0846, 0.0165], ["Ti", "2c", 0.5023, 0.2499, 0.0145], ["Ti", "2c", 0.5066, 0.419, 0.024], ["Ti", "2c", 0.9967, 0.4186, 0.5229], ["Ti", "2c", 0.9981, 0.0841, 0.5131], ["Ti", "2c", 0.9992, 0.2502, 0.513], ["O", "1a", 0.0429, 0, 0.4892], ["O", "1a", 0.4657, 0, 0.0147], ["O", "1b", 0.5698, 0.5, 0.9794], ["O", "1b", 0.9382, 0.5, 0.4888], ["O", "2c", 0.0464, 0.3345, 0.4963], ["O", "2c", 0.2239, 0.4282, 0.7799], ["O", "2c", 0.2438, 0.0896, 0.7629], ["O", "2c", 0.2492, 0.2438, 0.7582], ["O", "2c", 0.2752, 0.2397, 0.2669], ["O", "2c", 0.2796, 0.0949, 0.2713], ["O", "2c", 0.286, 0.4298, 0.2798], ["O", "2c", 0.4621, 0.3343, 0.0109], ["O", "2c", 0.547, 0.1671, 0.9762], ["O", "2c", 0.7279, 0.4092, 0.7234], ["O", "2c", 0.7436, 0.0755, 0.7356], ["O", "2c", 0.7487, 0.2586, 0.7407], ["O", "2c", 0.7706, 0.256, 0.2371], ["O", "2c", 0.7747, 0.0789, 0.2321], ["O", "2c", 0.7823, 0.4113, 0.2224], ["O", "2c", 0.95, 0.1671, 0.5083]], "relaxed_in": "r²SCAN", "starting_structure": "a calculated one from the Alexandria database"}, "ground_state": {"method": "r²SCAN", "program": "our DFT code", "energy_above_hull_meV_per_atom": 11, "magnetic_order": "none"}, "notes_on_the_results": {"notes": ["Charges from +2 to −4 were calculated, in a supercell of 240 atoms whose images lie 11.0 Å apart. There, at one mean-value k-point, away from Γ, VASP relaxed 68 defect structures with PBEsol, and then, with r²SCAN, the best at each charge that the defect held. A relaxation stops, often at its first step in the second functional, once it is predicted to gain under 4 meV more in the first or 8 meV in the second, and that gain is counted. One that runs out of steps may have up to 50 meV left. The size correction (after Kumagai and Oba) uses a static permittivity of 73 to over 200 by axis. Of three sites it is on the one that is lowest at a charge of −4, by 0.02 and 0.12 eV in PBEsol. Its other charges were started only there, and on another site its levels may differ. Of the six sites that Ti has, only three were calculated.", "Aligned by the mean electrostatic potential, HSE06's valence-band top lies 0.70 eV below r²SCAN's, and its conduction-band bottom 0.42 eV above r²SCAN's, whose gap is 2.59 eV with the supercell's settings. Unless it is said below, a deep level stays put while those edges move, so its depth changes by that edge's shift.", "The level (+2/0) takes more than one electron at once, but there the charge +1 lies 0.04 eV higher, so near that a negative U isn't shown. The level (0/−4) takes more than one electron at once (negative U), and there the charge −1 lies 0.20 eV higher, −2 lies 0.47 eV higher and −3 lies 0.33 eV higher with its hole self-trapped (and its self-interaction taken out).", "At a charge of −4, its 6 nearest O (at first 1.89 to 2.04 Å away) move about 0.15 Å outwards. At a charge of 0, one O atom nearby moves 1.5 Å, and then has 2 O at 1.46 Å. At a charge of +2, one O atom nearby moves 1.4 Å, and then has 1 O at 1.37 Å, while one other O atom moves 0.9 Å towards the site, and 4 atoms have between them formed 2 O–O bonds of 1.38 Å.", "At a charge of −2 it or the atoms near it can rearrange, but the best such structure that was found misses being stable by 0.47 eV where it comes nearest: its 6 nearest O (at first 1.89 to 2.04 Å away) move by up to 0.2 Å outwards and 0.2 Å inwards, and two O have formed a bond of 1.48 Å.", "These energies put the crystal 11 meV per atom above its competing phases of other formulas, which is within the functional's error, so it is taken as level with them, which narrows the chemical potentials' range or fixes them.", "At a charge of 0 the defect can capture an electron from the conduction-band bottom, which frees 2.14 eV. Its luminescence isn't settled, since with the atoms held the charge of −1 didn't stay on the defect, so these numbers are only for information. The atoms then rearrange, by 11.8 amu^½ Å in mass-weighted distance, and give 1.93 eV to phonons, so the emission peaks at 0.21 eV. Of that relaxation, 0.05 eV is the correction for the cell's size, mostly for the ions' polarisation beyond it. The motion and its forces are only those within the cell. An atom moves by 1.5 Å or more, so that distance is too long if a like site lies nearer. By the forces that set off that motion, the phonons' mean energy is 10 meV, and so the Huang–Rhys factor is 198. That makes the band 0.32 eV wide at half its height in the cold, and 0.75 eV at 300 K. The two states' parabolas cross 0.01 eV up, which is the classical barrier to capture without light. Any error in HSE06's gap passes into these energies. This capture is at the level (0/−1), 1.56 eV above the valence-band top and 2.14 eV below the conduction-band bottom. That isn't among the levels above, since the state at a charge of −1 misses being stable by 0.20 eV where it comes nearest. In that state, with one unpaired electron and 88% of the atoms' spin on two O, its 6 nearest O (at first 1.89 to 2.04 Å away) move by up to 0.2 Å outwards and 0.3 Å inwards, and two O have formed a bond of 1.35 Å.", "At a charge of +2 at least one starting structure didn't settle, or rearranged the whole cell, and is left out. At a charge of −2 or above, the vacancy's holes can bond the anions around it in many ways. So further starting structures brought those anions together, or moved one towards the empty site. The most promising new structures, if any, were also relaxed in r²SCAN, and count where it finds them clearly lower. A still lower one isn't ruled out.", "With the Fermi level at the valence-band top, the formation energy is 9.81 eV at a charge of −3. By these runs that charge is never stable.", "O₂ is taken as no richer than at 1000 K and 1 bar, and all else is at 0 K. With the Fermi level less than 1.00 eV below the conduction-band bottom its energy is below zero, so it would form until it had pushed the Fermi level back."], "on_the_method": {"known_error": "This sort of defect wasn't checked systematically, but donors' levels deeper than 0.1 eV were 0.4 eV from measured ones on average, and anion vacancies' 0.6 eV; formation energies were 0.5 eV off for Schottky and Frenkel pairs, nearly all in halides, and a like calculation of neutral oxygen vacancies was 0.8 eV off."}}, "run_times": {"this_property": ["Our DFT code, r²SCAN single point (60 atoms, 15 k-points): 19 s on 16 vCPUs (AMD EPYC).", "Our DFT code, HSE06 single point with band energies (60 atoms, 15 k-points, bands at 2 k-points): 8.2 min on 32 vCPUs (AMD EPYC).", "Our DFT code, r²SCAN single point with band energies (60 atoms, 30 k-points, bands at 4 k-points): 30 s on 16 vCPUs (AMD EPYC).", "Our DFT code, r²SCAN DFPT Γ-point phonons, permittivity and Born charges with their ground state (60 atoms, 24 k-points, further k-points of its own for the field's response): 20 min on 16 vCPUs (AMD EPYC).", "Our DFT code, r²SCAN DFPT Γ-point phonons with their ground state (60 atoms, 80 k-points): 53 min on 16 vCPUs (AMD EPYC).", "pydefect, finite-size charge corrections, 66 runs: 2 to 13 s each on 4 vCPUs, summing to 5.2 min.", "Its runs, timed or not, include those on the perfect crystal, and any on an element, but not those behind its hull of competing phases."]}}